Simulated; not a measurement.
{"formula": "SnNbCl6", "space_group": "C2/m", "property": "relaxed structure and formation energy", "method": {"name": "r²SCAN+rVV10", "program": "dft", "known_error": "On layered crystals in our tests, it missed measured formation enthalpies by 0.08 eV per atom and volumes by 1.9% on average. Its competing phases and elements may have used any of our builds. Put on one zero, their energies agreed within 0.13 meV per atom in nine of ten, but about one magnetic run in fifty ended in another state."}, "notes": ["The values with spin–orbit coupling rest on a further run, with no atom moved and the spins started along c. All the others leave it out.", "The hull is built from a list of measured and predicted phases of these elements, in the same method. Most of those were relaxed by a learned potential and then loosely by DFT, which in a few left the potential's cell as it was.", "In our tests the cohesive energies of 22 transition metals missed by 0.4 eV per atom on average, and a compound carries its elements' errors in proportion.", "A label such as Cl1 counts that element's sites, in the structure's order.", "The formation energy is relative to grey Sn, bcc Nb and Cl₂ molecules.", "Our list of phases has no other structure of this formula, so none was compared.", "Without a U, the gap in r²SCAN+rVV10 of a compound with moments on an open d shell can be several times too narrow.", "r²SCAN+rVV10 can choose the wrong magnetic order, or give one to a crystal that really has none."], "caution": "Some of these results are doubtful; see the notes after them.", "values": {"formation_energy_eV_per_atom": -1.391, "energy_above_hull_meV_per_atom": 78, "cohesive_energy_eV_per_atom": 3.65, "band_gap_eV": 0.07, "gap_is_direct": false, "least_direct_gap_eV": 0.23, "density_g_per_cm3": 3.26, "volume_Å3_per_atom": 27.0, "magnetic_order": "ferromagnetic", "kind_of_order_is_decided_in_this_method": false, "net_moment_μB_per_formula_unit": 1.0, "formation_energy_with_spin_orbit_eV_per_atom": -1.387, "band_gap_with_spin_orbit_eV": 0.06, "dimensions_of_bonding": 2, "is_polar": false, "nearest_neighbours_Å": {"Nb–Cl": 2.41, "Sn–Cl": 2.79}, "neighbours": {"Sn": "6 Cl (2 at 2.79 and 4 at 2.80 Å) [SnCl₆ octahedron, angles 75 to 105°]", "Nb": "6 Cl (2 at 2.41 and 4 at 2.43 Å) [NbCl₆ octahedron]", "Cl1": "1 Nb at 2.41 Å and 1 Sn at 2.79 Å (Nb–Cl–Sn 172°)", "Cl2": "1 Nb at 2.43 Å and 1 Sn at 2.80 Å (Nb–Cl–Sn 98°)"}, "shortest_distances_of_other_pairs_Å": {"Sn–Nb": 3.94}, "lowest_mixture_of_other_formulas": [{"formula": "NbCl4", "space_group": "C2/m", "share_of_atoms": 0.625, "formation_energy_eV_per_atom": -1.619, "structure_is_from": "the Materials Project"}, {"formula": "SnCl2", "space_group": "Pnma", "share_of_atoms": 0.375, "formation_energy_eV_per_atom": -1.218, "structure_is_from": "the Materials Project"}], "energy_above_that_mixture_meV_per_atom": 78}, "structure": {"cell": {"a": 6.587, "b": 10.553, "c": 6.453, "beta": 105.63}, "sites": [["Sn", "2a", 0, 0, 0], ["Nb", "2d", 0, 0.5, 0.5], ["Cl", "4i", 0.2461, 0, 0.7087], ["Cl", "8j", 0.2027, 0.3386, 0.7354]], "relaxed_in": "r²SCAN+rVV10", "before_relaxation": {"source": "a calculated one from the Alexandria database", "space_group": "C2/m", "cell": {"a": 6.641, "b": 12.009, "c": 6.624, "beta": 105.63}, "sites": [["Sn", "2a", 0, 0, 0], ["Nb", "2d", 0, 0.5, 0.5], ["Cl", "4i", 0.2596, 0, 0.719], ["Cl", "8j", 0.2136, 0.3585, 0.7252]]}}, "notes_on_the_results": {"notes": ["DFT reaches this structure both by itself and after a learned potential has taken the relaxation's first steps. No distortion of lower symmetry was looked for, except any that an order of spins or orbitals brings, so the crystal may be unstable against one.", "Through its 6 Cl, Sn shares edges with 2 Nb, and corners with 2 Nb. Through its 6 Cl, Nb shares edges with 2 Sn, and corners with 2 Sn.", "The strongest bonds, judged by their lengths, form layers, and the shortest contact between those is Cl–Cl at 3.59 Å.", "The magnetic order is undecided, since an order that lay near or below parallel spins in rougher runs has no final run on this structure.", "A distortion to a lower symmetry strains the crystal by up to 0.9% and shifts atoms by up to 0.01 Å, which is averaged out in the structure that is given. Before that averaging, Nb has 6 Cl (4 at 2.41 and 2 at 2.44 Å).", "The band gap is indirect, from a point near k = (0.35, 0.39, −0.32) to the zone-boundary point k = (0.5, 0.5, 0). Both edges of the gap belong to the majority spin. The least direct gap within one spin lies at a point near k = (0.5, 0.53, −0.2). Here k is in the reciprocal axes of the conventional cell.", "Spin–orbit coupling changes the gap by at most a third, and on average narrows the direct gaps by under a third of the least one, so the bands are taken not to be inverted by it."]}, "run_times": {"relaxation_and_ground_state": ["The learned potential PET-MAD, first guess at the structure, which DFT may not use (8 atoms): 14 s on 4 vCPUs (AMD EPYC).", "r²SCAN+rVV10 single point, 9 runs (8 atoms): from 8 s (96 k-points, light settings) to 22 s (96 k-points, spin-polarised, light settings) on 4 vCPUs (Intel Xeon), summing to 2.2 min.", "r²SCAN+rVV10 single point, 13 runs (spin-polarised): from 6 s (8 atoms, 96 k-points, light settings) to 48 s (8 atoms, 448 k-points) on 16 vCPUs, summing to 3.5 min.", "r²SCAN+rVV10 relaxation, 9 runs (spin-polarised): from 10 s (8 atoms, 84 k-points, 2 steps) to 2.3 min (16 atoms, 48 k-points, 16 steps) on 16 vCPUs (Intel Xeon), summing to 8.0 min.", "r²SCAN+rVV10 single point with band energies, 4 runs (8 atoms, spin-polarised): from 24 s (150 k-points, bands at 18 k-points) to 61 s (448 k-points, bands at 585 k-points) on 16 vCPUs (Intel Xeon), summing to 2.6 min.", "r²SCAN+rVV10+SOC single point with band energies, 2 runs (8 atoms, 150 k-points): 48 s (bands at 18 k-points) and 51 s (with a search for the band edges over many further k-points) on 16 vCPUs (Intel Xeon).", "Together these used 4.4 vCPU-hours."]}}